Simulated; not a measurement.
{"formula": "Ti2RhPdGa2", "space_group": "P-6m2", "property": "electric field gradients and quadrupole couplings", "method": {"name": "r²SCAN", "program": "our DFT code", "known_error": "In our tests on 74 crystals, 83 quadrupole couplings of various elements lay typically 10% from the measured ones, and within 25% four times in five, though small ones can be far off."}, "notes": ["The gradients are for atoms at rest. Vzz is the tensor's principal value of largest size. A coupling is the size of eQVzz/h, for the isotope's tabulated quadrupole moment Q (Stone, IAEA, INDC(NDS)-0833, 2021). A site's number counts its element's sites in the structure's order.", "The gradient at Pd is what is left of large parts that cancel. In our repeats of gradients over 0.3 × 10²¹ V/m² that passed our other checks, our DFT code's and VASP's sizes differed by over a quarter at 3 of 36 sites of Pd and 12 of 55 of Pt."], "caution": "Some of these results are doubtful; see the notes after them.", "values": {"sites": {"Ti": {"Vzz_1e21_V_per_m2": -0.29, "asymmetry": 0.0, "isotope": "49Ti", "quadrupole_coupling_size_MHz": 1.75, "highest_NQR_line_MHz": 0.375}, "Rh": {"Vzz_1e21_V_per_m2": 9.23, "asymmetry": 0.0}, "Pd": {"Vzz_1e21_V_per_m2": 8.37, "asymmetry": 0.0, "isotope": "105Pd", "quadrupole_coupling_size_MHz": 134, "highest_NQR_line_MHz": 40.1}, "Ga1": {"Vzz_1e21_V_per_m2": 2.5, "asymmetry": 0.0, "Vzz_axis": "along c (towards a neighbouring Rh)", "isotope": "69Ga", "quadrupole_coupling_size_MHz": 10.3, "highest_NQR_line_MHz": 5.16}, "Ga2": {"Vzz_1e21_V_per_m2": 9.31, "asymmetry": 0.0, "Vzz_axis": "along c (towards a neighbouring Pd)", "isotope": "69Ga", "quadrupole_coupling_size_MHz": 38.5, "highest_NQR_line_MHz": 19.2}}}, "structure": {"cell": {"a": 4.405, "c": 5.259}, "sites": [["Ti", "2g", 0, 0, 0.2412], ["Rh", "1c", "1/3", "2/3", 0], ["Pd", "1f", "2/3", "1/3", 0.5], ["Ga", "1d", "1/3", "2/3", 0.5], ["Ga", "1e", "2/3", "1/3", 0]], "relaxed_in": "r²SCAN", "starting_structure": "a calculated one from the Open Quantum Materials Database"}, "ground_state": {"method": "r²SCAN", "program": "our DFT code", "energy_above_hull_meV_per_atom": 7, "magnetic_order": "none"}, "notes_on_the_results": {"notes": ["By Löwdin's projections, Ga1's p orbital along the axis of Vzz holds 0.81 electrons, and the two across it 0.91 each on average; Ga2's p orbital along the axis of Vzz holds 0.73 electrons, and the two across it 0.91 each on average. These counts move charge from anions to cations, so they compare only between sites with like neighbours, and to about 0.03 electron. In our tests an imbalance of under 0.2 electron followed the gradient poorly.", "At Ti, Rh and Pd, a coarser mesh of k-points may change the gradient by up to a quarter, or by 0.04 × 10²¹ V/m² where it is small."]}, "run_times": {"this_property": ["Our DFT code, r²SCAN single point with electric field gradients (6 atoms, 5,776 k-points): 17 s on 16 vCPUs (AMD EPYC).", "Our DFT code, r²SCAN single point with electric field gradients (6 atoms, 2,700 k-points): 26 s on 4 vCPUs (AMD EPYC).", "Our DFT code, r²SCAN single point (6 atoms, 1,210 k-points): 23 s on 4 vCPUs (AMD EPYC).", "Together these used 7.8 vCPU-minutes."]}}